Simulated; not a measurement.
{"formula": "Sc2Rh3Al9", "space_group": "C2/c", "property": "Bader charges", "method": {"name": "r²SCAN, with Bader's analysis of the density", "program": "our DFT code", "known_error": "In our tests on over 100 crystals, our DFT code's and VASP's mean charges of an element differed by 0.01 e in the median, and by about 0.3 e at most, in perchlorates, where our DFT code's match a calculation with all the electrons."}, "notes": ["Sites are numbered by element in the order of the structure's list, and are given only where an element's atoms differ by 0.05 e or more.", "A Bader charge is not an oxidation state: in a salt it's usually smaller, and in an alloy it also counts how the atoms share the space.", "Our own script averages the atoms' charges, and gives any maximum of the density on a bond between two like atoms of a non-metal or metalloid to those atoms.", "Electrons between the atoms, as in an electride, count as an atom's unless the density has a maximum there."], "values": {"mean_charges_e": {"Sc": 1.48, "Rh": -4.57, "Al": 1.19}, "charges_of_unlike_sites_e": {"Al1": 0.97, "Al2": 1.3, "Al3": 1.36, "Al4": 0.95, "Al5": 1.29}, "mean_basin_volumes_Å3": {"Sc": 11.9, "Rh": 35.0, "Al": 10.3}}, "structure": {"cell": {"a": 12.89, "b": 7.413, "c": 10.194, "beta": 114.72}, "sites": [["Sc", "8f", 0.1691, 0.0832, 0.2497], ["Rh", "4c", 0.25, 0.25, 0], ["Rh", "8f", 0.0862, 0.2412, 0.5002], ["Al", "4e", 0, 0.3652, 0.25], ["Al", "8f", 0.0581, 0.081, 0.9236], ["Al", "8f", 0.1033, 0.4146, 0.0581], ["Al", "8f", 0.1067, 0.3126, 0.7479], ["Al", "8f", 0.2259, 0.4153, 0.4259]], "relaxed_in": "r²SCAN", "starting_structure": "a calculated one from the Alexandria database"}, "ground_state": {"method": "r²SCAN", "program": "our DFT code", "energy_above_hull_meV_per_atom": 0, "magnetic_order": "none"}, "run_times": {"this_property": ["Our DFT code, r²SCAN single point with Bader charges (28 atoms, 192 k-points): 38 s on 16 vCPUs (AMD EPYC)."]}}